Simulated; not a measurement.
{"formula": "BN", "space_group": "R3m", "property": "Seebeck coefficient against doping and temperature", "of": {"carriers": "holes"}, "method": {"name": "Boltzmann equation at a constant relaxation time, on HSE06's bands with spin–orbit coupling, as our own script fitted them to its levels and r²SCAN's", "program": "The DFT code and BoltzTraP2 26.3.1", "known_error": "In our only tests with gaps over 1 eV in r²SCAN, on three oxides and TiCoSb, whose gaps reach 2.2 eV, it fell short of all 14 measured coefficients, typically by a third."}, "notes": ["BoltzTraP2 interpolated the bands from 790 k-points that symmetry leaves distinct, and misses further points near the edges by about 1 meV.", "Each mass is that of one parabolic band with as many holes and the same conductivity or Seebeck coefficient.", "The values without an axis are for grains of all orientations side by side.", "While one sign of carrier conducts, the coefficient depends on how the relaxation time changes with energy, and not on its length. The second set of values has scattering in proportion to the density of states, which in doped crystals missed measurements by more, nearly always falling short, and sometimes had the wrong sign.", "Doping only moves the Fermi level in the static crystal's bands, which is crude at 10²¹ per cm³. Phonon drag and polarons are left out, and whether the crystal can be so doped or so heated isn't calculated.", "The remaining notes are on the crystal's structure and ground state.", "The gap in r²SCAN+rVV10 is typically 20 to 30% too narrow, by our tests."], "caution": "Some of these results are doubtful; see the notes after them.", "values": {"net_doping_per_cm3": [1e+18, 1e+19, 1e+20, 1e+21], "seebeck_coefficient_microvolt_per_K": {"300 K": [693, 495, 297, 106], "600 K": [755, 557, 359, 163], "900 K": [792, 594, 396, 199]}, "seebeck_coefficient_with_scattering_by_density_of_states_microvolt_per_K": {"300 K": [683, 484, 288, 102], "600 K": [747, 549, 350, 155], "900 K": [782, 583, 385, 188]}, "seebeck_coefficient_by_axis_microvolt_per_K": {"a": {"300 K": [693, 495, 297, 106], "600 K": [755, 557, 358, 163], "900 K": [792, 594, 395, 199]}, "c": {"300 K": [695, 497, 299, 109], "600 K": [760, 562, 363, 168], "900 K": [800, 602, 403, 207]}}, "conductivity_over_relaxation_time_1e18_per_ohm_m_s": {"300 K": [0.032, 0.32, 3.2, 31], "600 K": [0.031, 0.31, 3.1, 31], "900 K": [0.03, 0.3, 3.0, 30]}, "conductivity_over_relaxation_time_by_axis_1e18_per_ohm_m_s": {"a": {"300 K": [0.044, 0.44, 4.4, 43], "600 K": [0.043, 0.43, 4.3, 42], "900 K": [0.042, 0.42, 4.2, 42]}, "c": {"300 K": [0.0071, 0.071, 0.71, 7.1], "600 K": [0.0071, 0.071, 0.71, 7.2], "900 K": [0.0072, 0.072, 0.72, 7.2]}}, "fermi_level_below_the_valence_band_top_eV": {"300 K": [-0.15, -0.09, -0.03, 0.06], "600 K": [-0.35, -0.23, -0.1, 0.04], "900 K": [-0.55, -0.37, -0.19, 0.01]}, "conductivity_mass_in_electron_masses": {"300 K": [0.89, 0.89, 0.89, 0.9], "600 K": [0.91, 0.91, 0.91, 0.92], "900 K": [0.93, 0.93, 0.93, 0.94]}, "seebeck_mass_in_electron_masses": {"300 K": [4.7, 4.7, 4.6, 3.9], "600 K": [3.8, 3.8, 3.8, 3.4], "900 K": [3.4, 3.4, 3.4, 3.2]}, "highest_power_factor_over_relaxation_time_1e10_W_per_m_K2_s": {"300 K": 40, "600 K": 81, "900 K": 120}, "doping_at_that_power_factor_per_cm3": {"300 K": 5e+20, "600 K": 1e+21, "900 K": 1e+21}, "seebeck_coefficient_at_that_power_factor_microvolt_per_K": {"300 K": 167, "600 K": 166, "900 K": 199}, "gap_of_these_bands_eV": 5.4}, "structure": {"cell": {"a": 2.5, "c": 9.759}, "sites": [["B", "3a", 0, 0, 0], ["N", "3a", 0, 0, 0.333]], "relaxed_in": "r²SCAN+rVV10", "starting_structure": "a calculated one from the Materials Project"}, "ground_state": {"method": "r²SCAN+rVV10", "program": "dft", "energy_above_hull_meV_per_atom": 0, "magnetic_order": "none"}, "notes_on_the_results": {"notes": ["The bands are r²SCAN's, corrected by a fit to HSE06's own levels at 88 k-points. Near the edges the fit misses a point that is left out of it by about 1 meV, on average.", "The bands have a gap of 5.40 eV, against a gap of 4.66 eV in r²SCAN with spin–orbit coupling.", "Within 0.3 eV of their top, the valence bands have maxima at a point near k = (0.31, 0.31, 0) (2 valleys). Here k is in the reciprocal axes of the conventional cell. Valleys with a barrier of under 15 meV between them count as one.", "The highest power factor is sought among the dopings of 10¹⁷ to 10²¹ per cm³ that give the coefficient the carriers' own sign, and leave the Fermi level within 0.5 eV of the gap. At 900 K it is still rising at one of those limits."]}, "run_times": {"this_property": ["r²SCAN single point, 2 runs (2 atoms): 5 s (675 k-points) and 6 s (2,560 k-points) on 4 vCPUs (AMD EPYC).", "r²SCAN single point with band energies, 3 runs (2 atoms, 675 k-points): from 4 s to 5 s (both of those: bands at 30 k-points) on 4 vCPUs (AMD EPYC), summing to 14 s.", "r²SCAN+SOC single point with band energies, 5 runs (2 atoms, 675 k-points): from 5 s (bands at 9 k-points) to 10 s (bands at 264 k-points) on 4 vCPUs (AMD EPYC), summing to 38 s.", "Gaussian-process model of a hybrid's correction to the bands, 3 runs: 2 s each on 4 vCPUs (AMD EPYC), summing to 6 s.", "HSE06+SOC single point with band energies, 2 runs (2 atoms, 320 k-points, light settings): 12 s (bands at 28 k-points) and 14 s (bands at 20 k-points) on 16 vCPUs (Intel Xeon).", "BoltzTraP2, band interpolation and Boltzmann transport (2 atoms, 4 bands, 790 irreducible k-points): 31 s on 4 vCPUs (AMD EPYC).", "BoltzTraP2, band interpolation and search for valleys (2 atoms, 4 bands, 790 irreducible k-points): 27 s on 4 vCPUs (AMD EPYC).", "Together these used 15 vCPU-minutes."]}}